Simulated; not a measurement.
{"formula": "LaGe5", "space_group": "Immm", "property": "Bader charges", "method": {"name": "r²SCAN, with Bader's analysis of the density", "program": "our DFT code", "known_error": "In our tests on over 100 crystals, our DFT code's and VASP's mean charges of an element differed by 0.01 e in the median, and by about 0.3 e at most, in perchlorates, where our DFT code's match a calculation with all the electrons."}, "notes": ["Sites are numbered by element in the order of the structure's list, and are given only where an element's atoms differ by 0.05 e or more.", "A Bader charge is not an oxidation state: in a salt it's usually smaller, and in an alloy it also counts how the atoms share the space.", "Our own script averages the atoms' charges, and gives any maximum of the density on a bond between two like atoms of a non-metal or metalloid to those atoms.", "Electrons between the atoms, as in an electride, count as an atom's unless the density has a maximum there."], "structure": {"cell": {"a": 3.981, "b": 6.33, "c": 10.085}, "sites": [["La", "2a", 0, 0, 0], ["Ge", "2d", 0.5, 0, 0.5], ["Ge", "8l", 0, 0.1979, 0.3268]], "relaxed_in": "r²SCAN", "starting_structure": "a calculated one from the Materials Project"}, "values": {"mean_charges_e": {"La": 1.47, "Ge": -0.29}, "charges_of_unlike_sites_e": {"Ge1": -0.16, "Ge2": -0.33}, "mean_basin_volumes_Å3": {"La": 22.1, "Ge": 21.0}}, "ground_state": {"method": "r²SCAN", "program": "our DFT code", "energy_above_hull_meV_per_atom": 117, "magnetic_order": "none"}, "run_times": {"this_property": ["Our DFT code, r²SCAN single point with Bader charges (6 atoms, 675 k-points): 17 s on 4 vCPUs (AMD EPYC)."]}}